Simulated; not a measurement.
{"material": "amorphous SiO₂/largely crystalline HfO₂ with an oxide layer of 50% Ga and 50% Li", "family": "dipole layers between amorphous silica and largely crystalline hafnia", "design": {"dopant": "Li", "codopant": "Ga", "share": 50}, "added_cations_1e14_per_cm2": {"Ga": 3.63, "Li": 3.63}, "method": "Learned potentials made this structure. NEP89 quenched the two films, and PET-MAD relaxed them, and then, with every mass set to 25 u, melted the middle of the stack at 5000 K, held it at 3200 K for 4.5 ps, cooled it to 1400 K in 9 ps and then to 100 K, and relaxed it. r²SCAN at 500 eV (PAW, Γ point, dipole correction) then relaxed it for up to 12 steps, towards 0.12 eV/Å. Atoms tagged 0 stayed where the potentials put them, and those tagged 2 moved as one body. The undoped stacks' and crystalline oxides' values were calculated beforehand in the DFT code, with the same PAW files. A threshold shift is the vacuum step of a blank, which is the same stack with a layer of HfO₂, less this stack's.", "check_against_measurements": "This method missed its check: for six elements, differences between mean shifts were 0.32 V off, where 0.25 was allowed and predicting no change gives 0.44. That supports a large change's direction, and not its size. The other quantities are unchecked. No measured shift was compared for Ga. No measured shift was compared for Li.", "limits": "There is no silicon channel, gate metal or fixed charge, and the layer was put at the interface by hand. The potentials have no explicit long-range electrostatics. PET-MAD's energies favour large dipoles more than r²SCAN's do, so it probably exaggerates differences between layers. The slab's free faces can set its gap. The melt's height is fixed by an assumed volume for each oxide, which the added thickness mostly repeats.", "note": "This is one small glass. Its step scatters from glass to glass by 0.6 to 1.2 V, depending on the layer, so only the mean of many is a prediction. A state's shares are as the DFT code divides it among the atoms, and another division would give other shares.", "zero_of_the_shifts": "The blank only adds HfO₂ to HfO₂, which should shift nothing, yet its vacuum step lies 0.26 ± 0.05 V from that of the stack with no layer, for an unknown cause. So the zero of these shifts is unsure by about that much, and those from the blank were mostly more negative than the measured ones.", "threshold_shift_of_all_cells_V": {"mean": -0.603, "standard_error": 0.082, "cells": 127, "mean_from_the_stack_with_no_layer": -0.336}, "r2SCAN": {"vacuum_step_hafnia_less_silica_eV": -1.809, "slab_gap_eV": 2.855, "highest_filled_state_shares": {"O": 0.94, "Si": 0.05, "Hf": 0.0, "Ga": 0.0, "Li": 0.01}, "lowest_empty_state_shares": {"O": 0.39, "Si": 0.0, "Hf": 0.61, "Ga": 0.0, "Li": 0.0}, "threshold_shift_V": 0.308, "largest_force_left_eV_per_angstrom": 0.083, "dopants": {"Ga": {"effective_coordination_number": 4.17, "oxygen_bond_angstrom": 1.88, "share_of_its_oxygens_on_Si": 0.41, "share_of_its_oxygens_on_Hf": 0.59}, "Li": {"effective_coordination_number": 2.73, "oxygen_bond_angstrom": 1.935, "share_of_its_oxygens_on_Si": 0.75, "share_of_its_oxygens_on_Hf": 0.33}}, "Si_O_Si_bridges": 41, "oxygens_on_one_Si": 14, "O_O_bonds": 0}, "structure_from_the_learned_potentials": {"cell_angstrom": [10.5, 10.5, 28.0], "elements": "O Si O O O O Si O O O Si O O O Si O O Si O Si O Si O O O Si O Si Si O Si Si O O O O Si O O O O O Si O O O O O Si Si Si Si O O O O O O O O Si O O Si Si Si O O Si O Si O O Hf O Hf Hf Hf Hf O Hf O Hf Hf O O Hf O Hf O Hf O Hf O O Hf O O O Hf O Hf O O O O O O O O O O Hf O O O O O O O O O O O Hf Hf Hf O Hf O O Hf O O O O Hf O Hf O Hf O O O Ga O O O Li Ga Ga Li Li O O Ga O O Li O", "tags": "0101000010011010010001010111010000100011110111101101010110111110100100111122112212211212121122221111122122211221212221111222122111121211122221211111111111111111", "positions_angstrom": [[2.121, 7.28, 5.163], [6.69, 8.534, 9.87], [10.264, 1.556, 7.898], [3.796, 6.458, 16.028], [2.691, 8.242, 7.652], [8.355, 8.876, 6.717], [4.831, 10.38, 6.046], [0.05, 10.174, 5.937], [3.992, 2.278, 14.395], [6.27, 8.581, 8.285], [0.687, 0.964, 6.674], [1.262, 0.274, 11.3], [7.416, 4.225, 10.18], [10.127, 7.461, 5.534], [1.484, 9.864, 12.66], [0.096, 8.623, 7.95], [5.405, 4.219, 6.312], [4.987, 5.926, 10.107], [1.073, 3.748, 7.502], [0.381, 2.865, 8.657], [3.674, 9.359, 5.468], [6.406, 3.599, 11.273], [3.021, 3.514, 5.64], [8.218, 8.595, 9.977], [0.8, 4.905, 5.179], [9.03, 0.66, 16.728], [6.972, 3.925, 12.774], [2.733, 1.84, 13.528], [0.868, 6.426, 5.746], [3.496, 6.479, 10.592], [1.425, 3.586, 5.927], [3.498, 0.993, 8.269], [4.831, 1.484, 5.572], [4.603, 10.494, 7.639], [6.051, 9.799, 10.823], [6.742, 6.724, 6.555], [9.913, 8.779, 6.487], [4.023, 2.496, 7.871], [3.348, 0.792, 9.838], [9.063, 3.536, 14.389], [8.375, 0.249, 11.963], [5.089, 4.521, 10.972], [6.857, 8.356, 6.799], [2.329, 8.526, 12.126], [0.094, 10.076, 13.5], [9.625, 3.656, 9.16], [9.403, 6.034, 10.259], [1.055, 6.288, 7.365], [2.152, 7.163, 11.189], [8.991, 4.505, 10.332], [1.317, 7.613, 8.255], [9.172, 9.56, 12.8], [0.813, 2.128, 5.524], [6.374, 1.976, 11.089], [2.126, 0.716, 7.417], [2.911, 2.255, 11.96], [1.384, 2.532, 9.864], [6.137, 9.443, 5.803], [6.021, 0.404, 13.161], [1.328, 7.626, 9.85], [2.198, 1.468, 10.749], [9.462, 3.907, 11.809], [0.993, 9.679, 19.151], [5.452, 5.758, 6.926], [6.759, 0.508, 11.726], [3.242, 7.932, 6.134], [4.287, 6.706, 6.319], [5.938, 7.18, 10.505], [4.372, 2.923, 6.328], [5.309, 5.519, 8.532], [8.522, 4.322, 13.116], [9.938, 8.454, 11.874], [0.891, 1.995, 18.828], [8.307, 5.756, 17.18], [2.548, 3.349, 20.816], [4.299, 4.764, 21.302], [3.908, 8.544, 15.67], [0.263, 3.499, 15.413], [4.298, 10.011, 21.316], [6.053, 5.876, 21.022], [6.165, 7.658, 18.939], [9.547, 3.346, 20.82], [0.798, 4.761, 21.302], [3.041, 8.405, 18.805], [2.688, 9.624, 17.04], [2.548, 0.624, 21.02], [10.089, 8.162, 18.396], [4.297, 8.637, 22.787], [1.298, 0.452, 17.552], [7.795, 3.388, 22.775], [5.959, 3.69, 18.635], [5.398, 3.804, 16.561], [9.549, 2.095, 22.404], [2.548, 8.598, 20.832], [4.295, 3.392, 22.773], [0.8, 10.009, 21.316], [8.63, 1.518, 18.054], [2.853, 1.903, 17.252], [2.079, 7.968, 15.065], [1.485, 6.402, 16.085], [9.469, 4.095, 17.013], [7.8, 4.761, 21.305], [0.798, 6.196, 22.833], [5.657, 1.801, 18.112], [4.299, 0.952, 22.832], [6.046, 3.351, 20.818], [6.046, 8.599, 20.832], [1.436, 7.283, 18.111], [8.105, 8.925, 13.835], [0.799, 0.951, 22.834], [0.801, 3.39, 22.773], [8.689, 5.953, 13.156], [2.549, 7.342, 22.411], [4.31, 7.106, 19.49], [7.804, 6.195, 22.836], [9.548, 0.618, 21.024], [6.051, 0.624, 21.022], [4.143, 4.28, 19.131], [7.09, 6.073, 15.618], [0.731, 5.277, 14.645], [7.117, 9.55, 18.771], [9.55, 5.874, 21.018], [9.547, 8.595, 20.831], [4.299, 6.197, 22.831], [9.623, 3.095, 18.775], [7.797, 10.009, 21.318], [6.049, 2.099, 22.403], [5.213, 0.087, 16.123], [2.294, 3.54, 18.573], [10.448, 1.454, 16.234], [0.677, 4.527, 19.229], [2.55, 2.1, 22.401], [4.245, 10.036, 19.247], [2.547, 5.876, 21.017], [1.189, 6.143, 11.976], [8.304, 7.162, 18.675], [4.558, 1.989, 16.239], [7.799, 0.95, 22.837], [9.55, 7.342, 22.411], [0.799, 8.637, 22.787], [6.05, 7.344, 22.413], [5.361, 8.589, 14.333], [7.794, 8.636, 22.789], [6.229, 5.766, 17.981], [5.675, 10.411, 18.055], [1.424, 2.639, 14.014], [9.936, 6.898, 16.716], [1.784, 4.364, 16.808], [9.906, 8.745, 9.904], [5.396, 5.656, 16.26], [9.854, 6.653, 11.905], [1.253, 4.515, 12.891], [4.877, 9.322, 12.556], [2.611, 0.181, 13.566], [7.898, 4.291, 19.091], [6.676, 9.96, 14.618], [9.877, 9.793, 17.209], [5.041, 8.359, 17.408], [7.503, 7.131, 14.088], [7.848, 0.431, 15.714]]}, "structure_after_r2SCAN": {"cell_angstrom": [10.5, 10.5, 28.0], "elements": "O Si O O O O Si O O O Si O O O Si O O Si O Si O Si O O O Si O Si Si O Si Si O O O O Si O O O O O Si O O O O O Si Si Si Si O O O O O O O O Si O O Si Si Si O O Si O Si O O Hf O Hf Hf Hf Hf O Hf O Hf Hf O O Hf O Hf O Hf O Hf O O Hf O O O Hf O Hf O O O O O O O O O O Hf O O O O O O O O O O O Hf Hf Hf O Hf O O Hf O O O O Hf O Hf O Hf O O O Ga O O O Li Ga Ga Li Li O O Ga O O Li O", "tags": "0101000010011010010001010111010000100011110111101101010110111110100100111122112212211212121122221111122122211221212221111222122111121211122221211111111111111111", "positions_angstrom": [[2.121, 7.28, 5.163], [6.749, 8.532, 9.852], [10.264, 1.556, 7.898], [3.868, 6.348, 16.132], [2.691, 8.242, 7.652], [8.355, 8.876, 6.717], [4.831, 10.38, 6.046], [0.05, 10.174, 5.937], [4.077, 2.203, 14.433], [6.27, 8.581, 8.285], [0.687, 0.964, 6.674], [1.28, 0.282, 11.331], [7.443, 4.188, 10.218], [10.127, 7.461, 5.534], [1.526, 9.855, 12.67], [0.096, 8.623, 7.95], [5.405, 4.219, 6.312], [5.043, 5.931, 10.111], [1.073, 3.748, 7.502], [0.381, 2.865, 8.657], [3.674, 9.359, 5.468], [6.434, 3.588, 11.321], [3.021, 3.514, 5.64], [8.277, 8.627, 9.905], [0.8, 4.905, 5.179], [9.101, 0.55, 16.763], [7.019, 3.92, 12.817], [2.807, 1.803, 13.553], [0.868, 6.426, 5.746], [3.564, 6.521, 10.59], [1.425, 3.586, 5.927], [3.498, 0.993, 8.269], [4.831, 1.484, 5.572], [4.603, 10.494, 7.639], [6.114, 9.776, 10.837], [6.742, 6.724, 6.555], [9.913, 8.779, 6.487], [4.023, 2.496, 7.871], [3.347, 0.791, 9.839], [9.119, 3.47, 14.428], [8.413, 0.211, 12.02], [5.137, 4.542, 11.01], [6.857, 8.356, 6.799], [2.358, 8.522, 12.121], [0.139, 10.015, 13.522], [9.631, 3.661, 9.16], [9.44, 5.996, 10.322], [1.055, 6.288, 7.365], [2.199, 7.162, 11.181], [9.018, 4.47, 10.367], [1.317, 7.613, 8.255], [9.211, 9.509, 12.832], [0.813, 2.128, 5.524], [6.397, 1.958, 11.174], [2.126, 0.716, 7.417], [2.947, 2.237, 11.984], [1.384, 2.53, 9.875], [6.137, 9.443, 5.803], [6.058, 0.309, 13.198], [1.346, 7.608, 9.854], [2.21, 1.477, 10.761], [9.483, 3.835, 11.829], [1.042, 9.539, 19.215], [5.452, 5.758, 6.926], [6.799, 0.475, 11.766], [3.242, 7.932, 6.134], [4.287, 6.706, 6.319], [6.032, 7.161, 10.5], [4.372, 2.923, 6.328], [5.309, 5.519, 8.532], [8.585, 4.266, 13.152], [9.937, 8.407, 11.881], [0.952, 1.862, 18.879], [8.376, 5.64, 17.236], [2.599, 3.185, 20.893], [4.349, 4.6, 21.379], [3.999, 8.434, 15.74], [0.312, 3.413, 15.462], [4.349, 9.847, 21.392], [6.104, 5.712, 21.098], [6.222, 7.52, 19.01], [9.598, 3.182, 20.897], [0.849, 4.597, 21.379], [3.074, 8.272, 18.883], [2.752, 9.496, 17.118], [2.599, 0.46, 21.096], [10.127, 8.046, 18.442], [4.348, 8.473, 22.864], [1.35, 0.325, 17.608], [7.845, 3.224, 22.852], [6.018, 3.539, 18.701], [5.464, 3.678, 16.633], [9.6, 1.931, 22.481], [2.598, 8.433, 20.909], [4.346, 3.228, 22.85], [0.85, 9.845, 21.392], [8.71, 1.402, 18.093], [2.919, 1.78, 17.292], [2.174, 7.855, 15.126], [1.562, 6.307, 16.153], [9.534, 3.983, 17.084], [7.851, 4.597, 21.382], [0.849, 6.031, 22.91], [5.719, 1.659, 18.162], [4.35, 0.788, 22.909], [6.096, 3.187, 20.895], [6.097, 8.435, 20.909], [1.481, 7.156, 18.176], [8.16, 8.856, 13.873], [0.85, 0.787, 22.911], [0.852, 3.226, 22.85], [8.794, 5.89, 13.221], [2.6, 7.178, 22.488], [4.358, 6.973, 19.541], [7.855, 6.031, 22.912], [9.599, 0.454, 21.101], [6.101, 0.46, 21.098], [4.203, 4.115, 19.208], [7.154, 5.96, 15.691], [0.791, 5.2, 14.715], [7.186, 9.428, 18.888], [9.6, 5.71, 21.094], [9.597, 8.431, 20.907], [4.349, 6.032, 22.908], [9.683, 2.974, 18.846], [7.848, 9.845, 21.394], [6.1, 1.935, 22.479], [5.25, -0.038, 16.172], [2.353, 3.401, 18.623], [10.516, 1.338, 16.261], [0.735, 4.378, 19.302], [2.6, 1.936, 22.478], [4.31, 9.887, 19.319], [2.598, 5.712, 21.094], [1.273, 6.124, 11.996], [8.362, 7.027, 18.747], [4.619, 1.866, 16.281], [7.85, 0.786, 22.914], [9.601, 7.178, 22.488], [0.85, 8.473, 22.864], [6.101, 7.18, 22.49], [5.424, 8.482, 14.374], [7.845, 8.472, 22.866], [6.296, 5.626, 18.062], [5.746, 10.274, 18.125], [1.517, 2.608, 14.076], [9.979, 6.799, 16.772], [1.838, 4.252, 16.876], [9.966, 8.788, 9.932], [5.467, 5.534, 16.343], [9.931, 6.606, 11.951], [1.419, 4.545, 13.001], [4.996, 9.194, 12.571], [2.65, 0.154, 13.584], [7.952, 4.139, 19.178], [6.724, 9.871, 14.652], [9.938, 9.682, 17.255], [5.158, 8.245, 17.467], [7.606, 7.042, 14.162], [7.897, 0.319, 15.771]]}, "run_times": ["melt and quench of 2 cells with the learned potential PET-MAD, 64 runs (160 atoms): 3,092 to 6,317 s each on 4 vCPUs (AMD EPYC, Intel Xeon).", "r²SCAN relaxation, 128 runs (160 atoms): 94 to 675 s each on 16 vCPUs (AMD EPYC, Intel Xeon).", "HSE06 single point, 4 runs (160 atoms): 408 to 799 s each on 16 vCPUs (AMD EPYC, Intel Xeon)."]}